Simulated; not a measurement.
{"formula": "Li2UBr6", "space_group": "C2/m", "property": "band gap", "method": {"name": "HSE06, without phonons or spin–orbit coupling", "program": "dft", "known_error": "We have no test on such magnets, and in our tests on four magnetic dioxides of actinides HSE06 missed the measured gap by 0.3 eV on average."}, "notes": ["The least direct gap is taken within one spin.", "Spin–orbit coupling, which is left out, splits a partly filled f shell, and may change this gap markedly.", "Coordinates of k are in the reciprocal axes of the conventional cell.", "The remaining notes are on the crystal's structure and ground state.", "The ground state's moments on uranium are the spins alone, without the orbital moments that spin–orbit coupling brings. The real moments on uranium, and their order, may be quite different, or they may vanish.", "r²SCAN+U can choose the wrong magnetic order, or give one to a crystal that really has none."], "caution": "Some of these results are doubtful; see the notes after them.", "structure": {"cell": {"a": 7.007, "b": 11.881, "c": 6.995, "beta": 110.96}, "sites": [["Li", "4g", 0, 0.1566, 0], ["U", "2c", 0, 0, 0.5], ["Br", "4i", 0.24, 0, 0.2535], ["Br", "8j", 0.2315, 0.1655, 0.7641]], "relaxed_in": "r²SCAN+U (U = 1 eV on uranium)", "starting_structure": "a calculated one from the Open Quantum Materials Database"}, "values": {"band_gap_eV": 2.95, "gap_type": "indirect", "valence_top_at": "zone-boundary point k = (0, 1, 0.5)", "conduction_bottom_at": "Γ", "least_direct_gap_eV": 2.99, "least_direct_gap_at": "zone-boundary point k = (0, 1, 0.5)", "band_gap_with_spin_orbit_eV": null, "sizes_of_the_largest_moments_within_atomic_spheres_μB": {"U": 1.93}}, "ground_state": {"method": "r²SCAN+U", "program": "dft", "energy_above_hull_meV_per_atom": 22, "band_gap_eV": 1.67, "band_gap_with_spin_orbit_eV": 1.41, "magnetic_order": "ferromagnetic", "kind_of_order_is_decided_in_this_method": false}, "notes_on_the_results": {"notes": ["Both edges belong to the majority spin.", "HSE06's state is the lower of two that were found with the d or f orbitals filled differently, by 2 meV per atom.", "HSE06 with spin–orbit coupling isn't set up here for magnets. The change that the coupling makes in r²SCAN+U would leave a gap of 2.69 eV, but what it does to this partly filled shell there needn't hold in HSE06.", "The remaining notes are on the crystal's structure and ground state.", "The crystal lies 22 meV per atom above another structure of this formula, one from the Materials Project in space group P-31c.", "The magnetic order is undecided, since the lowest states are too close to rank with confidence.", "The gap depends on the order: in r²SCAN+U and on the same k-points, another state, with opposed spins and no net moment, has a gap that is 0.14 eV wider."]}, "run_times": {"this_property": ["HSE06 single point with band energies, 2 runs (9 atoms, 3×3×3 k-mesh, bands at 7 k-points, spin-polarised): 5.8 to 7.7 min each on 16 vCPUs (AMD EPYC).", "PBEsol+U single point, 2 runs (9 atoms, 12 k-points, spin-polarised): 8 to 11 s each on 4 vCPUs (AMD EPYC).", "PBEsol+U search for the lowest filling of the orbitals (9 atoms, 12 k-points, spin-polarised, light settings): 71 s on 4 vCPUs (AMD EPYC).", "Together these used 3.7 vCPU-hours."]}}